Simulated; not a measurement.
{"formula": "La6Co13Sn", "space_group": "I4/mcm", "property": "Bader charges", "method": {"name": "r²SCAN, with Bader's analysis of the density", "program": "our DFT code", "known_error": "In our tests on over 100 crystals, our DFT code's and VASP's mean charges of an element differed by 0.01 e in the median, and by about 0.3 e at most, in perchlorates, where our DFT code's match a calculation with all the electrons."}, "notes": ["Sites are numbered by element in the order of the structure's list, and are given only where an element's atoms differ by 0.05 e or more.", "A Bader charge is not an oxidation state: in a salt it's usually smaller, and in an alloy it also counts how the atoms share the space.", "Our own script averages the atoms' charges, and gives any maximum of the density on a bond between two like atoms of a non-metal or metalloid to those atoms.", "Electrons between the atoms, as in an electride, count as an atom's unless the density has a maximum there.", "The values leave out spin–orbit coupling.", "The remaining notes are on the crystal's structure and ground state.", "r²SCAN puts the magnetic metals Cr, Fe and Co too low in energy beside many of their compounds, so one that has been made can seem unstable, most of all where that element is among its competing phases.", "r²SCAN can give a metal moments that are too large, or that the real one lacks, and can choose the wrong order."], "values": {"mean_charges_e": {"La": 1.06, "Co": -0.33, "Sn": -2.02}, "charges_of_unlike_sites_e": {"La1": 1.25, "La2": 0.96, "Co1": -0.15, "Co2": -0.16, "Co3": -0.57, "Co4": -0.31}, "mean_basin_volumes_Å3": {"La": 26.3, "Co": 13.9, "Sn": 41.7}}, "structure": {"cell": {"a": 7.942, "c": 24.147}, "sites": [["La", "8f", 0, 0, 0.1031], ["La", "16l", 0.1572, 0.6572, 0.1831], ["Co", "4d", 0, 0.5, 0], ["Co", "16k", 0.0641, 0.2094, 0], ["Co", "16l", 0.1122, 0.6122, 0.4143], ["Co", "16l", 0.1792, 0.6792, 0.0546], ["Sn", "4a", 0, 0, 0.25]], "relaxed_in": "r²SCAN", "starting_structure": "a calculated one from the Materials Project"}, "ground_state": {"method": "r²SCAN", "program": "our DFT code", "energy_above_hull_meV_per_atom": 11, "magnetic_order": "ferromagnetic"}, "run_times": {"this_property": ["Our DFT code, r²SCAN single point with Bader charges (40 atoms, 128 k-points, spin-polarised): 5.5 min on 16 vCPUs (AMD EPYC)."]}}